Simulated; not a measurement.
{"formula": "C8H8N2", "space_group": "P2_12_12_1", "property": "spin–orbit splittings at the band edges", "method": {"name": "r²SCAN with spin–orbit coupling", "program": "dft", "known_error": "In our tests on 11 semiconductors with no atom heavier than tellurium, r²SCAN's split-off energies were typically 5% under the measured ones (in Carrier and Wei, arXiv:cond-mat/0403409), while its gaps are usually too narrow, and its spin splittings have had only one test against measurement (Sakano et al., arXiv:1205.3005)."}, "notes": ["The bands, and so the gap, were made self-consistent with spin–orbit coupling, with no atom moved.", "The remaining notes are on the crystal's structure and ground state.", "In a crystal of molecules, the gap in r²SCAN+rVV10 was typically 35 to 45% narrower than by G₀W₀ in our tests."], "structure": {"cell": {"a": 5.156, "b": 10.479, "c": 11.849}, "sites": [["C", "4a", -0.0037, 0.0328, 0.1587], ["C", "4a", 0.0135, 0.0632, 0.2723], ["C", "4a", 0.0546, 0.2213, 0.7149], ["C", "4a", 0.1112, 0.8009, 0.7209], ["C", "4a", 0.1325, 0.8357, 0.607], ["C", "4a", 0.1618, 0.5065, 0.1404], ["C", "4a", 0.1699, 0.0819, 0.0775], ["C", "4a", 0.2126, 0.1487, 0.3009], ["H", "4a", -0.0016, 0.7985, 0.5447], ["H", "4a", 0.093, 0.4122, 0.1143], ["H", "4a", 0.1567, 0.4684, 0.3684], ["H", "4a", 0.1464, 0.0531, -0.0098], ["H", "4a", 0.2183, 0.1645, 0.7417], ["H", "4a", 0.1831, 0.1935, 0.4787], ["H", "4a", 0.1435, 0.5066, 0.6745], ["H", "4a", 0.1739, 0.5658, 0.0649], ["N", "4a", 0.0133, 0.722, 0.8929], ["N", "4a", 0.2185, 0.8019, 0.9028]], "relaxed_in": "r²SCAN+rVV10", "starting_structure": "a measured one from the Crystallography Open Database"}, "values": {"r²SCAN_gap_without_the_coupling_eV": 3.15, "r²SCAN_gap_with_the_coupling_eV": 3.15, "valence_top_at": "Γ", "conduction_bottom_at": "Γ", "valence_spin_splitting_meV": 0, "valence_spin_splitting_coefficient_α_eV_Å": "under 0.05", "conduction_spin_splitting_meV": 0, "conduction_spin_splitting_coefficient_α_eV_Å": "under 0.05"}, "ground_state": {"method": "r²SCAN+rVV10", "program": "dft", "energy_above_hull_meV_per_atom": 180, "magnetic_order": "none"}, "notes_on_the_results": {"notes": ["Without the coupling, neither edge is a threefold level that lies clear of the other bands, so no split-off energy is given.", "Spins at the valence edge: the band's two branches lie within 1 meV of each other. Near Γ they have no splitting that is linear in k, or one with a coefficient under 0.05 eV Å.", "Spins at the conduction edge: the band's two branches lie within 1 meV of each other. Near Γ they have no splitting that is linear in k, or one with a coefficient under 0.05 eV Å.", "The remaining notes are on the crystal's structure and ground state.", "Its volume ends 9% smaller than in the measured structure from which it began. The calculation leaves out thermal and zero-point expansion."]}, "run_times": {"this_property": ["r²SCAN single point, 2 runs (72 atoms): 14 s (16 k-points) and 27 s (72 k-points) on 16 vCPUs (Intel Xeon).", "r²SCAN single point with band energies, 2 runs (72 atoms, 16 k-points): 11 s (bands at 4 k-points) and 17 s (bands at 51 k-points) on 16 vCPUs.", "r²SCAN+SOC single point with band energies (72 atoms, 16 k-points, with a search for the band edges over many further k-points): 2.1 min on 16 vCPUs (AMD EPYC).", "Together these used 51 vCPU-minutes."]}}